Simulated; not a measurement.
{"formula": "CaPt5As2", "space_group": "Immm", "property": "electric field gradients and quadrupole couplings", "method": {"name": "r²SCAN", "program": "dft", "known_error": "In our tests on 74 crystals, 83 quadrupole couplings of various elements lay typically 10% from the measured ones, and within 25% four times in five, though small ones can be far off."}, "notes": ["The gradients are for atoms at rest. Vzz is the tensor's principal value of largest size. A coupling is the size of eQVzz/h, for the isotope's tabulated quadrupole moment Q (Stone, IAEA, INDC(NDS)-0833, 2021). A site's number counts its element's sites in the structure's order.", "Spin–orbit coupling is left out, which can move the gradients at and beside Pt. In our tests it moved some heavy elements' by next to nothing, and Bi's in Bi₂Se₃ by over half."], "caution": "Some of these results are doubtful; see the notes after them.", "structure": {"cell": {"a": 4.047, "b": 7.164, "c": 9.723}, "sites": [["Ca", "2a", 0, 0, 0], ["Pt", "2d", 0.5, 0, 0.5], ["Pt", "8l", 0, 0.2018, 0.3573], ["As", "4j", 0.5, 0, 0.2479]], "relaxed_in": "r²SCAN", "starting_structure": "a calculated one from the Alexandria database"}, "values": {"sites": {"Ca": {"Vzz_1e21_V_per_m2": 2.3, "asymmetry": 0.38, "isotope": "43Ca", "quadrupole_coupling_size_MHz": 2.27, "highest_NQR_line_MHz": 0.478}, "Pt1": {"Vzz_1e21_V_per_m2": null}, "Pt2": {"Vzz_1e21_V_per_m2": null}, "As": {"Vzz_1e21_V_per_m2": 10.9, "asymmetry": 0.12, "Vzz_axis": "along a", "isotope": "75As", "quadrupole_coupling_size_MHz": 82.1, "highest_NQR_line_MHz": 41.2}}}, "ground_state": {"method": "r²SCAN", "program": "dft", "energy_above_hull_meV_per_atom": 116, "magnetic_order": "none"}, "notes_on_the_results": {"notes": ["In 10²¹ V/m², Vzz comes out as −2.15 (asymmetry 0.48) at Pt1 and −4.73 (asymmetry 0.29) at Pt2. That isn't given as a value, since it's what is left of large parts that cancel, on which our codes have disagreed.", "By Löwdin's projections, As's p orbital along the axis of Vzz holds 1.15 electrons, and the two across it 1.21 each on average. These counts move charge from anions to cations, so they compare only between sites with like neighbours, and to about 0.03 electron. In our tests an imbalance of under 0.2 electron followed the gradient poorly.", "At Ca, a coarser mesh of k-points may change the gradient by up to a quarter, or by 0.04 × 10²¹ V/m² where it is small.", "The remaining notes are on the crystal's structure and ground state.", "Spin–orbit coupling takes the ground state's density of states at the Fermi level from 0.54 to 0.41 per eV per atom."]}, "run_times": {"this_property": ["r²SCAN single point with electric field gradients, 2 runs (8 atoms): 17 s (1,536 k-points) and 25 s (2,880 k-points) on 16 vCPUs (Intel Xeon).", "r²SCAN single point (8 atoms, 640 k-points): 38 s on 4 vCPUs (Intel Xeon).", "Together these used 14 vCPU-minutes."]}}